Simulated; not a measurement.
{"material": "AlN with Zn on 8.33% of the cation sites and Ti on 8.33% of the cation sites, as a (0001) film at +2% biaxial strain", "series": ["AlN with 4 X on cation sites and 4 Ti on cation sites, in a cell of 48 formula units, as a film at +2% strain: the element X changes", "AlN with 4 Zn on cation sites and 4 Ti on cation sites, in a cell of 48 formula units, as a film: the strain changes", "AlN with 4 Zn on cation sites and 4 X on cation sites, in a cell of 48 formula units, as a film at +2% strain: the element X changes", "AlN with n Zn on cation sites and n Ti on cation sites, in a cell of 48 formula units, as a film at +2% strain: the number n changes"], "method": "Plane-wave PAW DFT in our DFT code, with static nuclei, in a neutral periodic cell of 48 formula units, Al40Zn4Ti4N48. Structures were searched with the learned potential PET-MAD, which also proposed the steps, and relaxed on r²SCAN+rVV10's forces at the k-point (¼, ¼, ¼). Values in r²SCAN, PBEsol and LDA are each relaxed again in that functional, on its own lattice, and HSE06's are single points on the r²SCAN+rVV10 structures. Energies, gaps and charges are taken on four k-points that include Γ, after a search for lower electronic states, which also tries spin in the main method, and in the others if the gap is narrow. A gap is between the last filled and the first empty level there, a defect's included. The smooth cutoff is centred at 570 eV, or 510 eV in HSE06. The film is a bulk cell with no surfaces, whose plane is held at this strain from the same composition's stress-free wurtzite phase (positive is tensile). Its height is free. The cations are in one fixed quasi-random arrangement. VASP 6.6.1 repeated the r²SCAN+rVV10 points at (¼, ¼, ¼) and 600 eV. Coordinations are Hoppe's effective ones, with their weighted bond lengths. The dopants' and vacancies' sites aren't searched again in the reversed state, so it can differ in energy. Uniform reversal is a climbing elastic band on which the columns of atoms along c are held in step. The atoms are otherwise free. A barrier is its top over the starting state. That top wasn't tested for a second unstable direction, so a lower way may lie beside it. The polarisation is half the charge that a reversal moves along c, by Berry phases. Those phases, and the images' and the reversed state's energies, are at (¼, ¼, ¼). The steepest slope is the field along c at which the band's own path would run downhill throughout. Nothing is relaxed in a field, so it only estimates the intrinsic coercive field. Real films switch by nuclei and moving walls, at lower fields. The free path holds no atoms, and its barrier depends on the cell's size. It was searched with PET-MAD, on which its way between the saddles rests. The other methods have only the saddle that is highest in the main one.", "known_errors": ["The checks against measurements give mean differences, for r²SCAN+rVV10 unless another method is named. Our marks were set beforehand. A value's is in brackets, and changes between compositions or stresses have to be within 50% of their size, with 80% going the right way.", "The polarisation, against the remanent one of AlScN, AlBN, AlYN, AlGdN, GaScN and ZnMgO films: 7% off on 15 values (mark 10%); the changes are 37% off; 6 of 6 go the right way. This met our marks.", "The steepest slope of a uniform reversal's energy against its polarisation, in stress-free cells, against alloy films' coercive fields: 4.0 times as large on 9 values (mark 50%). This missed our marks. In clamped AlScN it's 6 times. Films switch by nuclei and moving walls.", "That slope's relative changes, against those of coercive fields: the changes are 39% off; 12 of 14 go the right way. This met our marks.", "Barriers have no measured values. Other dopants weren't checked, nor the effects of vacancies.", "VASP's r²SCAN+rVV10 differs by 1% on 6 barriers (of 228 meV per formula unit on average).", "In undoped crystals, on 24 barriers (of 409 meV per formula unit on average), the differences from the RPA are 3% for r²SCAN+rVV10, 4% for r²SCAN, 8% for PBEsol, 4% for LDA and 2% for HSE06.", "The free path is searched twice, the second time harder, and the lower sound one is kept. ", "Our DFT code warns that the Berry phases' mesh is coarse, but 2×2×4 k-points changed 7 polarisations by 0.2% at most.", "Another quasi-random arrangement of the dopants changed 12 uniform barriers by 4% on average, and 19 meV per formula unit at most."], "starting_state": {"r²SCAN+rVV10": {"a_A": 3.2, "c_A": 4.914, "c_over_a": 1.536, "mean_u": 0.3904, "least_and_most_buckling_of_a_column_A": [0.39, 0.59], "volume_per_cation_site_A3": 21.79, "by_element": {"Al": {"coordination": 4.0, "bond_A": 1.907, "bader_charge_e": 2.5}, "Zn": {"coordination": 4.0, "bond_A": 2.049, "bader_charge_e": 1.1}, "Ti": {"coordination": 3.9, "bond_A": 1.939, "bader_charge_e": 2.05}, "N": {"coordination": 3.9, "bond_A": 1.917, "bader_charge_e": -2.34}}, "mean_stress_in_the_plane_GPa": 8.0}, "gap_eV": {"r²SCAN+rVV10": 1.94, "HSE06": 2.9}}, "uniform_reversal": {"by the layered hexagonal structure": {"motion": "Each buckled layer flattens, and buckles the other way.", "barrier_meV_per_formula_unit": {"r²SCAN+rVV10": 221.4, "r²SCAN": 229.8, "PBEsol": 189.5, "LDA": 189.0, "HSE06": 222.1, "r²SCAN+rVV10 in VASP": 217.0}, "polarisation_uC_per_cm2": {"r²SCAN+rVV10": 120.4, "r²SCAN": 120.6, "PBEsol": 118.8, "LDA": 120.3}, "steepest_slope_as_a_field_there_and_back_MV_per_cm": {"r²SCAN+rVV10": [22.9, 22.2], "r²SCAN": [23.6, 22.9], "PBEsol": [19.8, 19.2], "LDA": [20.1, 19.6]}, "reversed_state's_energy_meV_per_formula_unit": {"r²SCAN+rVV10": 3.1, "r²SCAN": 3.2, "PBEsol": 2.3, "LDA": 2.1}, "r²SCAN+rVV10": {"anions'_mean_travel_against_the_cations_A": 1.074, "effective_charge_of_an_anion_over_that_travel_e": -3.05, "images": {"charge_switched_uC_per_cm2": [0.0, 8.6, 20.3, 36.7, 57.8, 85.6, 120.0, 155.0, 182.5, 203.7, 220.3, 232.2, 240.8], "energy_meV_per_formula_unit": [0.0, 12.9, 47.1, 97.1, 151.4, 199.9, 221.3, 199.3, 151.5, 98.1, 48.5, 15.3, 3.1], "largest_force_left_eV_per_A": 0.05}}, "top": {"r²SCAN+rVV10": {"a_A": 3.2, "c_A": 4.356, "c_over_a": 1.361, "mean_u": 0.4993, "least_and_most_buckling_of_a_column_A": [0.0, 0.02], "volume_per_cation_site_A3": 19.32, "by_element": {"Al": {"coordination": 3.9, "bond_A": 1.878, "bader_charge_e": 2.53}, "Zn": {"coordination": 3.9, "bond_A": 1.979, "bader_charge_e": 1.14}, "Ti": {"coordination": 4.3, "bond_A": 1.927, "bader_charge_e": 2.06}, "N": {"coordination": 3.9, "bond_A": 1.889, "bader_charge_e": -2.37}}, "mean_stress_in_the_plane_GPa": -17.5}, "gap_eV": {"r²SCAN+rVV10": 1.45, "HSE06": 2.35}}}}, "lowest_free_path_found": {"search": "PET-MAD relaxed 10 paths, towards 1 reversed state. The one that was kept, by its r²SCAN+rVV10 top, began as the route by the layered hexagonal structure, taken by single columns. It has 18 high summits in PET-MAD, of which r²SCAN+rVV10 refined 2.", "barrier_meV_per_formula_unit": {"r²SCAN+rVV10": 73.0, "r²SCAN": 70.3, "PBEsol": 69.9, "LDA": 72.7, "HSE06": 70.1, "r²SCAN+rVV10 in VASP": 73.2}, "r²SCAN+rVV10": {"barrier_eV_per_cell": 3.5, "barrier_over_the_lowest_uniform_one": 0.33, "columns_at_the_top": {"under a fifth of the way": 15, "on their way": 1, "over four fifths of the way": 8}}, "top": {"r²SCAN+rVV10": {"a_A": 3.2, "c_A": 4.957, "c_over_a": 1.549, "mean_u": 0.4636, "least_and_most_buckling_of_a_column_A": [-0.6, 0.6], "volume_per_cation_site_A3": 21.98, "by_element": {"Al": {"coordination": 3.9, "bond_A": 1.9, "bader_charge_e": 2.5}, "Zn": {"coordination": 3.8, "bond_A": 2.036, "bader_charge_e": 1.1}, "Ti": {"coordination": 4.0, "bond_A": 1.935, "bader_charge_e": 2.06}, "N": {"coordination": 3.9, "bond_A": 1.91, "bader_charge_e": -2.35}}, "mean_stress_in_the_plane_GPa": 6.3}, "gap_eV": {"r²SCAN+rVV10": 1.85, "HSE06": 2.8}}}, "changes": {"from": "AlN with Zn on 8.33% of the cation sites and Ti on 8.33% of the cation sites, as a (0001) film at 0% biaxial strain", "the barrier to uniform reversal by the layered hexagonal structure, in meV per formula unit": {"r²SCAN+rVV10": -134.1, "r²SCAN": -131.7, "PBEsol": -129.0, "LDA": -134.9, "HSE06": -131.9, "methods_agree_on_the_sign": "yes"}, "the barrier on the lowest free path found, in meV per formula unit": {"r²SCAN+rVV10": -8.8, "r²SCAN": -7.9, "PBEsol": -9.3, "LDA": -10.0, "HSE06": -7.9, "methods_agree_on_the_sign": "yes"}, "the polarisation that reverses by the layered hexagonal structure, in μC/cm²": {"r²SCAN+rVV10": -10.2, "r²SCAN": -9.8, "PBEsol": -10.7, "LDA": -11.2, "methods_agree_on_the_sign": "yes"}}, "r²SCAN+rVV10_structure_at_the_top_by_the_layered_hexagonal_structure": {"cell_A": [[9.6, 0.0, 0.0], [0.0, 11.086, 0.0], [0.0, 0.0, 8.713]], "fractional_positions": {"Al": "0.0021 0.9995 0.9739; 0.1674 0.2475 0.9738; 0.0010 0.1649 0.2222; 0.1666 0.4136 0.2174; 0.9973 0.9995 0.4713; 0.1641 0.2482 0.4717; 0.0002 0.1653 0.7231; 0.1626 0.4118 0.7287; 0.0011 0.5009 0.9680; 0.1665 0.7531 0.9593; 0.0014 0.6683 0.2224; 0.1674 0.9202 0.2279; 0.9988 0.5009 0.4777; 0.1644 0.7519 0.4855; 0.9991 0.6664 0.7232; 0.1663 0.9213 0.7173; 0.3319 0.0007 0.9732; 0.4978 0.2496 0.9679; 0.3335 0.1662 0.2286; 0.4972 0.4116 0.2194; 0.5028 0.2475 0.4771; 0.3319 0.1646 0.7168; 0.3337 0.4994 0.9615; 0.4993 0.7511 0.9551; 0.4995 0.9228 0.2224; 0.5023 0.7528 0.4899; 0.5009 0.9225 0.7230; 0.8344 0.2494 0.9647; 0.6643 0.1645 0.2163; 0.6689 0.0001 0.4717; 0.8323 0.2478 0.4807; 0.6672 0.1634 0.7290; 0.8357 0.4154 0.7234; 0.6644 0.4987 0.9576; 0.8355 0.7498 0.9662; 0.8331 0.9201 0.2164; 0.6676 0.4995 0.4880; 0.8350 0.7525 0.4793; 0.6703 0.6685 0.7229; 0.8334 0.9189 0.7287", "Zn": "0.3343 0.0005 0.4723; 0.5019 0.4110 0.7266; 0.3327 0.6697 0.7251; 0.6656 0.9995 0.9730", "Ti": "0.3304 0.6675 0.2201; 0.3344 0.4984 0.4885; 0.8340 0.4143 0.2221; 0.6670 0.6686 0.2225", "N": "0.9999 0.0012 0.2220; 0.1648 0.2498 0.2227; 0.9979 0.1666 0.4714; 0.1611 0.4154 0.4713; 0.9990 0.0018 0.7228; 0.1641 0.2487 0.7224; 0.9995 0.1671 0.9735; 0.1660 0.4163 0.9735; 0.0035 0.5015 0.2225; 0.1635 0.7526 0.2230; 0.9993 0.6652 0.4706; 0.1583 0.9139 0.4709; 0.9999 0.4996 0.7229; 0.1577 0.7548 0.7217; 0.0013 0.6654 0.9744; 0.1649 0.9160 0.9740; 0.3319 0.0019 0.2089; 0.4998 0.2475 0.2235; 0.3321 0.1764 0.4724; 0.5049 0.4166 0.4571; 0.3321 0.0002 0.7366; 0.5007 0.2401 0.7212; 0.3322 0.1693 0.9726; 0.4990 0.4184 0.9868; 0.3302 0.4968 0.2252; 0.5012 0.7539 0.2230; 0.3345 0.6696 0.4614; 0.5066 0.9129 0.4702; 0.3252 0.4951 0.7194; 0.5094 0.7537 0.7220; 0.3330 0.6657 0.9823; 0.4932 0.9116 0.9746; 0.6682 0.0006 0.2355; 0.8341 0.2477 0.2219; 0.6693 0.1684 0.4708; 0.8338 0.4161 0.4716; 0.6695 0.0002 0.7084; 0.8345 0.2509 0.7233; 0.6677 0.1757 0.9736; 0.8341 0.4179 0.9738; 0.6642 0.4980 0.2231; 0.8363 0.7514 0.2223; 0.6683 0.6654 0.4711; 0.8354 0.9148 0.4712; 0.6755 0.5037 0.7225; 0.8348 0.7500 0.7229; 0.6671 0.6654 0.9740; 0.8418 0.9120 0.9732"}}, "run_times": ["one route's r²SCAN+rVV10 relaxations and elastic bands in our DFT code, with starts and steps from PET-MAD (96 atoms): 536 s on 8 vCPUs (AMD EPYC 9755).", "a search for paths with PET-MAD, and its r²SCAN+rVV10 saddles in our DFT code, 2 runs (96 atoms): 2,482 to 6,133 s each on 16 vCPUs (AMD EPYC 9755, Intel Xeon 6975P-C).", "r²SCAN+rVV10 single points in our DFT code, with a search for lower electronic states and Bader charges (96 atoms): 486 s on 8 vCPUs (AMD EPYC 9755).", "the phases, bands and saddle relaxed again in r²SCAN, in our DFT code, with steps from PET-MAD (96 atoms): 417 s on 8 vCPUs (AMD EPYC 9755).", "r²SCAN single points in our DFT code, with a search for lower electronic states (96 atoms): 165 s on 8 vCPUs (AMD EPYC 9755).", "the phases, bands and saddle relaxed again in PBEsol, in our DFT code, with steps from PET-MAD (96 atoms): 258 s on 8 vCPUs (AMD EPYC 9755).", "PBEsol single points in our DFT code, with a search for lower electronic states (96 atoms): 42 s on 8 vCPUs (AMD EPYC 9755).", "the phases, bands and saddle relaxed again in LDA, in our DFT code, with steps from PET-MAD (96 atoms): 444 s on 8 vCPUs (AMD EPYC 9755).", "LDA single points in our DFT code, with a search for lower electronic states (96 atoms): 49 s on 8 vCPUs (AMD EPYC 9755).", "HSE06 single points in our DFT code, with a search for lower electronic states (96 atoms): 26 s on one H100.", "r²SCAN+rVV10 single points in our DFT code, with a search for lower electronic states and Berry phases (96 atoms): 515 s on 8 vCPUs (Intel Xeon 6975P-C).", "r²SCAN single points in our DFT code, with a search for lower electronic states and Berry phases (96 atoms): 384 s on 8 vCPUs (AMD EPYC 9755).", "PBEsol single points in our DFT code, with a search for lower electronic states and Berry phases (96 atoms): 86 s on 8 vCPUs (AMD EPYC 9755).", "LDA single points in our DFT code, with a search for lower electronic states and Berry phases (96 atoms): 71 s on 8 vCPUs (AMD EPYC 9755)."]}